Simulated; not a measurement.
{"formula": "WMo3Se8", "space_group": "P-6m2", "property": "surface energy and band edges", "of": {"face": "(0 0 0 1)", "terminations": ["Se, with Mo at 1.66 Å, Se at 3.32 Å, Se at 6.55 Å, Mo at 8.20 Å, Se at 9.86 Å, Se at 13.09 Å and Mo at 14.75 Å beneath it as cut", "Se, with W at 1.66 Å beneath it as cut"]}, "method": {"name": "r²SCAN+rVV10 on a slab, with HSE06 for the band edges that are marked so", "program": "dft", "known_error": "In our tests on ten faces, ionisation energies were on average 0.4 eV off in HSE06 and 0.8 in r²SCAN, and up to 1.1 and 1.7 too low (MgO), and seven faces' affinities 0.3 and 0.4 eV off on average, and up to 0.9 and 1.2; the surface energy is untested."}, "notes": ["Layers, chains or molecules can stay where they began, with forces under the limit, so the outer atoms' moves are unsure.", "The cut breaks no bond between nearest neighbours.", "The slab's two sides differ, so its energy and stress are their means, and any pair of numbers is in the order of the terminations.", "The slab is bare and stoichiometric. A learned potential (PET-OMat) chose its cut, and r²SCAN+rVV10 relaxed it from the crystal's own positions, with its middle held. A reconstruction may have been missed.", "The values leave out spin–orbit coupling."], "caution": "The crystal's structure or ground state is in some doubt; see the notes after the results.", "values": {"mean_surface_energy_J_per_m2": 0.2, "cleavage_energy_meV_per_A2": 24.8, "ionisation_energy_eV": [5.15, 5.11], "electron_affinity_eV": [4.17, 4.13], "ionisation_energy_hse06_eV": [5.31, 5.28], "electron_affinity_hse06_eV": [3.94, 3.91], "mean_tensile_surface_stress_averaged_over_directions_N_per_m": 0.0, "outer_atoms_move_out_from_slab_middle_A": [{"Se": 0.01}, {"Se": 0.01}]}, "structure": {"cell": {"a": 3.304, "c": 26.212}, "sites": [["W", "1a", 0, 0, 0], ["Mo", "1b", 0, 0, 0.5], ["Mo", "2h", "1/3", "2/3", 0.2502], ["Se", "2g", 0, 0, 0.187], ["Se", "2g", 0, 0, 0.3135], ["Se", "2h", "1/3", "2/3", 0.0635], ["Se", "2h", "1/3", "2/3", 0.4368]], "relaxed_in": "r²SCAN+rVV10", "starting_structure": "a calculated one from the Alexandria database", "slab": {"atoms": 24, "thickness_A": 52.4, "surface_cell": {"a": 3.3, "b": 3.3, "gamma": 120.0}}}, "ground_state": {"method": "r²SCAN+rVV10", "program": "dft", "energy_above_hull_meV_per_atom": 0, "magnetic_order": "none"}, "notes_on_the_results": {"notes": ["Another cut of this face gives 0.2 J/m², as the mean of its two sides.", "The remaining notes are on the crystal's structure and ground state.", "The crystal's relaxation began in space group P3m1 with 12 atoms in the primitive cell, and ended within 0.03 Å of the higher symmetry of space group P-6m2.", "At its size, the gap in r²SCAN+rVV10 is typically 20 to 40% too narrow, by our tests, and can be under half the real one."]}, "run_times": {"this_property": ["The learned potential PET-OMat, first guess at the structure, which DFT may not use (12 atoms): 11 s on 4 vCPUs (AMD EPYC).", "The learned potential PET-OMat, screening and relaxations of candidate slabs, 2 runs: 2.7 min (at most 176 atoms, 1 face) and 5.8 min (at most 128 atoms, 14 faces) on 16 vCPUs (AMD EPYC).", "r²SCAN+rVV10 single point, 4 runs (24 atoms, 81 k-points, cell with vacuum): 18 to 22 s each on 16 vCPUs (AMD EPYC), summing to 79 s.", "r²SCAN+rVV10 single point, 5 runs (12 atoms): from 11 s (25 k-points, cell with vacuum) to 27 s (162 k-points) on 4 vCPUs (AMD EPYC), summing to 88 s.", "r²SCAN+rVV10 relaxation in a fixed cell, 4 runs (49 k-points, cell with vacuum): from 8 s (12 atoms, 3 steps) to 20 s (24 atoms, 2 steps) on 16 vCPUs (AMD EPYC), summing to 56 s.", "r²SCAN+rVV10 single point with band energies, 2 runs (24 atoms, 81 k-points, bands at 19 k-points, cell with vacuum): 28 to 54 s each on 16 vCPUs.", "r²SCAN+rVV10 single point with band energies, 2 runs (12 atoms, bands at 1 k-point): 14 s (64 k-points) and 18 s (162 k-points) on 4 vCPUs (AMD EPYC).", "HSE06 single point with band energies (12 atoms, 64 k-points, bands at 2 k-points): 96 s on 16 vCPUs (AMD EPYC).", "HSE06 single point, 3 runs (12 atoms): from 30 s (64 k-points) to 48 s (25 k-points, cell with vacuum) on 16 vCPUs (AMD EPYC), summing to 2.1 min.", "Together these used 4.3 vCPU-hours.", "These runs were for 2 cuts of its faces together."]}}